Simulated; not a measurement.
{"formula": "Pt7ZnSi2", "space_group": "I4/mmm", "property": "orbital make-up of the electronic states", "method": {"name": "r²SCAN, with Löwdin's projections of the states", "program": "our DFT code", "known_error": "In our tests on 61 crystals, our DFT code and VASP agreed within 0.05 eV on a centre and 1 point on a share nine times in ten, but another choice of orbitals often changes a share by 10 to 60% of itself, and typically moves a centre by 0.1 eV, or by 0.3 for an early metal's d and 0.7 for a metal's p."}, "notes": ["Our DFT code projects the states on free atoms' orbitals, made orthogonal by Löwdin's method, and our own script averages over energy, so counts and shares are approximate.", "A shell's centre is the mean energy of the middle 80% of its filled states, over all its element's atoms, and its marks are the means around their 10% and 90% points. Its count includes its share of the bonds, so a formally empty shell has one too.", "In our tests against measurement (in arXiv:1505.05245 and arXiv:2007.11150), r²SCAN put the d states of Zn and Cd 1.6 to 3.2 eV too high.", "Energies are from the Fermi level, and states are counted down to −12 eV, or −17 for Zn 3d and Si 3p. A shell may have gaps between its marks, so its centre is a mean and needn't be a level. Weight in a distant band can pull a mark far out, and the centre too.", "Densities of states are of both spins, and are converged to about 5%, except beside narrow peaks and in dips. Those at the Fermi level are averaged over about 0.1 eV, so beside a steep edge they take in its tail.", "The rest of the states lies in shells that aren't named, such as most elements' outer s, or in no orbital, as between the atoms. Most metals' empty p shells aren't projected on, so their neighbours' counts and shares take in part of that weight.", "These states are calculated without spin–orbit coupling, which would split Pt 5d."], "structure": {"cell": {"a": 3.959, "c": 19.408}, "sites": [["Pt", "2a", 0, 0, 0], ["Pt", "4d", 0, 0.5, 0.25], ["Pt", "8g", 0, 0.5, 0.1021], ["Zn", "2b", 0, 0, 0.5], ["Si", "4e", 0, 0, 0.1737]], "relaxed_in": "r²SCAN", "starting_structure": "a guess, made by putting other elements into another crystal's structure, and relaxing or resizing it with learned potentials"}, "values": {"filled_shells": {"Pt 5d": {"electrons_per_atom": 9.1, "centre_eV": -3.63, "lower_mark_eV": -6.4, "upper_mark_eV": -1.3}, "Zn 3d": {"electrons_per_atom": 10.0, "centre_eV": -7.03, "lower_mark_eV": -7.3, "upper_mark_eV": -6.0}, "Si 3p": {"electrons_per_atom": 2.8, "centre_eV": -5.48, "lower_mark_eV": -7.8, "upper_mark_eV": -1.4}}, "states_at_the_fermi_level_per_eV_per_atom": 0.4, "mean_states_per_eV_per_atom_in_ranges_from_the_fermi_level": {"−1.5 to 0 eV": 0.64, "−0.3 to 0 eV": 0.43, "0 to 0.3 eV": 0.33, "0 to 1.5 eV": 0.29}, "shares_at_the_fermi_level_percent": {"Pt 5d": 68, "Si 3p": 10, "the rest": 22}, "states_at_the_fermi_level_per_eV_per_atom_of_its_element": {"Pt 5d": 0.39, "Zn 3d": 0.009, "Si 3p": 0.19}}, "ground_state": {"method": "r²SCAN", "program": "our DFT code", "energy_above_hull_meV_per_atom": 0, "magnetic_order": "none"}, "notes_on_the_results": {"notes": ["Within 1.5 eV of the Fermi level the density of states, per eV and atom and averaged over about 0.1 eV, is highest (1.30) at the lower end of that range. Within 1.5 eV of the Fermi level it is lowest (0.22) at +0.80 eV."]}, "run_times": {"this_property": ["Our DFT code, r²SCAN single point with density of states (10 atoms, 9×9×9 k-mesh, 17×17×17 k-mesh for the density of states): 25 s on 16 vCPUs (AMD EPYC)."]}}